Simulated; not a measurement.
{"formula": "Fr5PuO6", "space_group": "C2/m", "property": "magnetic ground state among collinear orders", "method": {"name": "r²SCAN+rVV10", "program": "dft", "known_error": "On compounds of Ce, Yb and the actinides in our tests, it told rightly whether a magnet has a net moment or is an antiferromagnet in 29 of 41, and gave moments to 30 of 43 that have no magnetic order."}, "notes": ["The moments are spins alone, and a site's is that within a sphere whose radius is about 0.4 of its atom's shortest bond.", "A label such as O1 counts that element's sites, in the structure's order.", "The values with spin–orbit coupling rest on a further run, with no atom moved and the spins started along c. All the others leave it out. A small change in an actinide's spin doesn't show that the coupling matters little.", "Nearly all the compounds of Fr from which the hull is built are copies of like elements' compounds, so a missing competing phase is likelier than usual.", "A partly filled 5f shell has several states in r²SCAN, and a calculation can end in one that is up to 0.1 eV per atom above the lowest, with another gap and another ranking of the magnetic orders.", "The moments on plutonium are the spins alone, without the orbital moment, which opposes the spin and is usually as large or larger. The real moments on plutonium, and their order, may be quite different, or they may vanish.", "r²SCAN puts the filled 5f levels of plutonium too high and the empty ones too low, so the real gap may be much wider than r²SCAN's, as it was by 1.5 to 2 eV in our tests of three dioxides.", "With spin–orbit coupling a gap in r²SCAN+rVV10 is usually too narrow, so it needn't be nearer the real one than the gap without."], "caution": "Some of these results are doubtful; see the notes after them.", "values": {"magnetic_order": "ferromagnetic", "kind_of_order_is_decided_in_this_method": false, "net_moment_μB_per_formula_unit": 1.0, "magnetisation_T": 0.04, "site_moments_μB": {"Pu": 1.2, "O1": -0.07, "O2": -0.07}, "with_spin_orbit": {"sizes_of_spin_moments_μB": {"Pu": 1.1}, "net_spin_moment_μB_per_formula_unit": 0.96}, "without_it_on_the_same_k_points": {"sizes_of_spin_moments_μB": {"Pu": 1.2}, "net_spin_moment_μB_per_formula_unit": 1.0}, "list_of_orders": [{"order": "spins opposed in none of the Pu–Pu pairs at 6.92 Å and 2/3 at 7.18 Å", "energy_meV_per_magnetic_atom": -0.1}, {"order": "spins opposed in all of the Pu–Pu pairs at 6.92 Å and none at 7.18 Å", "energy_meV_per_magnetic_atom": 0.0}, {"order": "spins opposed in all of the Pu–Pu pairs at 6.92 Å and 2/3 at 7.18 Å", "energy_meV_per_magnetic_atom": 0.0}, {"order": "parallel spins", "energy_meV_per_magnetic_atom": 0}]}, "structure": {"cell": {"a": 7.184, "b": 12.442, "c": 6.922, "beta": 109.46}, "sites": [["Fr", "2a", 0, 0, 0], ["Fr", "4g", 0, 0.3332, 0], ["Fr", "4h", 0, 0.1666, 0.5], ["Pu", "2d", 0, 0.5, 0.5], ["O", "4i", 0.3334, 0, 0.6886], ["O", "8j", 0.1736, 0.3865, 0.6772]], "relaxed_in": "r²SCAN+rVV10", "starting_structure": "a guess, made by putting other elements into another crystal's structure, with its cell estimated from like compounds, by learned potentials and a fit to DFT's volumes"}, "ground_state": {"method": "r²SCAN+rVV10", "program": "dft", "energy_above_hull_meV_per_atom": 0}, "notes_on_the_results": {"notes": ["By their coarse meshes of k-points, the list's energies can be several meV off.", "The lowest orders that were compared lie within 1 meV per magnetic atom of each other, so in this method the crystal would order only below about 10 K, if at all, unless other pairs of spins couple more strongly.", "The magnetic order is undecided, since the lowest states are too close to rank with confidence. One of them has opposed spins and no net moment, and the values are for another.", "This is the lowest state found from seven collinear starts. The list's distances and energies, per Pu, are from rougher runs with fewer k-points, on the structure relaxed from parallel spins. With the full k-points, and relaxed only where that promised a gain, the best other state lies within 0.1 meV per Pu of it. In the rougher runs, an opposed order at 0.0 meV per Pu has a gap in r²SCAN+rVV10 that is 0.05 eV wider than parallel spins'. The list leaves out the state without moments, which lies at +702."]}}